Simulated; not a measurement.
{"formula": "Fe3(PO4)2(OH)2", "space_group": "P2_1/c", "property": "relaxed structure and formation energy", "method": {"name": "r²SCAN+U (U = 2.5 eV on Fe)", "program": "dft", "known_error": "On oxides and halides with a U in our tests, it missed measured formation enthalpies by 0.03 eV per atom and volumes by 1% on average. Its competing phases and elements may have used any of our builds. Put on one zero, their energies agreed within 0.13 meV per atom in nine of ten, but about one magnetic run in fifty ended in another state."}, "notes": ["The hull is built from a list of measured and predicted phases of these elements, in the same method. Most of those were relaxed by a learned potential and then loosely by DFT, which in a few left the potential's cell as it was.", "The energies of the metals with a U, and of O₂, F₂ and Cl₂, each have a shift that is fitted to measured formation enthalpies.", "A label such as Fe1 counts that element's sites, in the structure's order.", "The formation energy is relative to Fe's fitted energy, H₂ molecules, black P (measured enthalpies usually start from red P or else from white P, which lies higher) and O₂'s fitted energy.", "Our list of phases has no other structure of this formula, so none was compared.", "In our tests on oxides, the gap in r²SCAN with a U missed measured ones by 0.5 eV on average, and was about as often too wide as too narrow.", "r²SCAN+U can choose the wrong magnetic order, or give one to a crystal that really has none."], "caution": "Some of these results are doubtful; see the notes after them.", "values": {"formation_energy_eV_per_atom": -1.978, "energy_above_hull_meV_per_atom": 0, "band_gap_eV": 1.3, "gap_is_direct": true, "least_direct_gap_eV": 1.3, "density_g_per_cm3": 3.63, "volume_Å3_per_atom": 10.53, "magnetic_order": "antiferromagnetic", "kind_of_order_is_decided_in_this_method": true, "net_moment_μB_per_formula_unit": 0.0, "dimensions_of_bonding": 3, "is_polar": false, "nearest_neighbours_Å": {"H–O": 0.98, "P–O": 1.52, "Fe–O": 1.93}, "neighbours": {"Fe1": "6 O (2 at 2.05, 2 at 2.12 and 2 at 2.19 Å) [FeO₆ octahedron, angles 76 to 104°]", "Fe2": "6 O at 1.93 to 2.13 Å [FeO₆ octahedron, uneven bonds, angles 79 to 100°]", "H": "1 O at 0.98 Å, facing 1 O at 1.90 Å (O–H···O 159°)", "P": "4 O at 1.52 to 1.55 Å", "O1 and O2": "1 P at 1.54 to 1.55 Å and 2 Fe at 2.05 to 2.19 Å", "O3": "1 H at 0.98 Å and 3 Fe (1 at 2.03, 1 at 2.12 and 1 at 2.13 Å)", "O4 and O5": "1 P at 1.52 to 1.53 Å and 1 Fe at 1.93 to 1.94 Å (P–O–Fe 138 to 144°)"}, "shortest_distances_of_other_pairs_Å": {"Fe–Fe": 2.84}, "lowest_mixture_of_other_formulas": [{"formula": "Fe4(PO4)3(OH)3", "space_group": "C2/c", "share_of_atoms": 0.654, "formation_energy_eV_per_atom": -1.977, "structure_is_from": "the Materials Project"}, {"formula": "Fe3(PO4)2", "space_group": "P2_1/c", "share_of_atoms": 0.212, "formation_energy_eV_per_atom": -2.156, "structure_is_from": "the Materials Project"}, {"formula": "Fe3(PO4)2·4H2O", "space_group": "P2_1/c", "share_of_atoms": 0.082, "formation_energy_eV_per_atom": -1.663, "structure_is_from": "the Materials Project"}, {"formula": "FeO(OH)", "space_group": "Pnma", "share_of_atoms": 0.052, "formation_energy_eV_per_atom": -1.488, "structure_is_from": "the Materials Project"}], "energy_above_that_mixture_meV_per_atom": -14}, "measured": ["Measured at 110 K: a = 7.306 Å, b = 7.503 Å, c = 7.526 Å and β = 120.07° (Redhammer et al., Physics and Chemistry of Minerals, 2000; COD 9006831). The relaxed volume is 0.3% larger. In the measured cell, the relaxed fractional coordinates put every atom but H within 0.09 Å of its measured place, and every H within 0.21 Å. A measured place of H is often rough, above all where it was found with X-rays, which hardly see H and put it too near the atom that it is bonded to.", "Measured: density 3.6 g/cm³ (barbosalite, natural mineral, minor Mn).", "Measured: density 3.6 g/cm³ (barbosalite).", "Measured: volume 10.50 Å³/atom (110 K, diffraction)."], "structure": {"cell": {"a": 7.226, "b": 7.6, "c": 7.52, "beta": 119.88}, "sites": [["Fe", "2a", 0, 0, 0], ["Fe", "4e", 0.2675, 0.2312, 0.4907], ["H", "4e", 0.3943, 0.0633, 0.2966], ["P", "4e", 0.2467, 0.6091, 0.2417], ["O", "4e", 0.0518, 0.7258, 0.1053], ["O", "4e", 0.1804, 0.0185, 0.8606], ["O", "4e", 0.2641, 0.1348, 0.2377], ["O", "4e", 0.3179, 0.5008, 0.1145], ["O", "4e", 0.4301, 0.7264, 0.3885]], "relaxed_in": "r²SCAN+U (U = 2.5 eV on Fe)", "before_relaxation": {"source": "a measured one from the Crystallography Open Database", "space_group": "P2_1/c", "cell": {"a": 7.306, "b": 7.503, "c": 7.526, "beta": 120.07}, "sites": [["Fe", "2a", 0, 0, 0], ["Fe", "4e", 0.2676, 0.2327, 0.4924], ["H", "4e", 0.363, 0.067, 0.289], ["P", "4e", 0.2472, 0.6136, 0.243], ["O", "4e", 0.0503, 0.7304, 0.1112], ["O", "4e", 0.1917, 0.0133, 0.8711], ["O", "4e", 0.2633, 0.1351, 0.2397], ["O", "4e", 0.3079, 0.5034, 0.1096], ["O", "4e", 0.4299, 0.7351, 0.3816]]}}, "notes_on_the_results": {"notes": ["DFT reaches this structure both by itself and after a learned potential has taken the relaxation's first steps. No distortion of lower symmetry was looked for, except any that an order of spins or orbitals brings, so the crystal may be unstable against one.", "Through its 6 O, Fe1 shares faces with 2 Fe, and corners with 2 Fe (Fe–O–Fe 123°) and 4 P. Through its 6 O, Fe2 shares a face with 1 Fe, and corners with 3 Fe (Fe–O–Fe 123 to 130°) and 4 P. Through its 4 O, P shares corners with 6 Fe.", "The relaxed crystal is itself among the listed phases, one from the Materials Project, and the Materials Project or the COD lists a sample in its space group.", "Occupations of the d shells' natural orbitals, out of 1 for each spin, with U = 2.5 eV on Fe: Fe1, majority 1.00 × 3, 0.99 × 2 and minority 0.92, 0.13, 0.09, 0.03, 0.02; Fe2, majority 1.00 × 3, 0.99 × 2 and minority 0.23, 0.22, 0.10, 0.09, 0.08.", "The electrons with a U may settle in several states, and this is the lowest that a search found in this cell.", "The band gap is direct, at a point near k = (0.22, 0.33, 0.31). The valence bands are as high at the zone-boundary point k = (0, 0.5, 0.5), to within 0.01 eV. Here k is in the reciprocal axes of the conventional cell."]}, "run_times": {"relaxation_and_ground_state": ["The learned potential PET-OMat, first guess at the structure, which DFT may not use (34 atoms): 14 s on 4 vCPUs (AMD EPYC).", "r²SCAN+U single point, 31 runs: from 9 s (34 atoms, 16 k-points, spin-polarised, light settings) to 65 s (34 atoms, 5×5×5 k-mesh, spin-polarised) on 16 vCPUs (AMD EPYC), summing to 17 min.", "r²SCAN+U search for the lowest filling of the orbitals, 3 runs (34 atoms, 8 k-points, spin-polarised, light settings): 42 s to 6.9 min each on 4 vCPUs (AMD EPYC), summing to 11 min.", "r²SCAN+U relaxation, 6 runs (34 atoms, spin-polarised): from 20 s (36 k-points, 2 steps) to 87 s (36 k-points, 6 steps) on 16 vCPUs (AMD EPYC), summing to 4.3 min.", "r²SCAN+U single point with band energies, 2 runs (34 atoms, 5×5×5 k-mesh, spin-polarised): 64 s (bands at 108 k-points) and 84 s (bands at 89 k-points) on 16 vCPUs (AMD EPYC).", "Together these used 7.1 vCPU-hours."]}}